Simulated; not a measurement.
{"formula": "CsNa2Cl3", "space_group": "Immm", "property": "relaxed structure and formation energy", "method": {"name": "r²SCAN+rVV10", "program": "dft"}, "notes": ["A learned potential took the relaxation's first steps, and DFT finished it. No distortion of lower symmetry was looked for, except any that an order of spins or orbitals brings, so the crystal may be unstable against one.", "The hull is built from a list of measured and predicted phases of these elements, in the same method. Most of those were relaxed by a learned potential and then loosely by DFT, which in a few left the potential's cell as it was.", "A label such as Cl1 counts that element's sites, in the structure's order.", "The formation energy is relative to bcc Cs, bcc Na and Cl₂ molecules.", "The gap of a halide in r²SCAN+rVV10 is typically 25 to 35% too narrow, by our tests."], "caution": "Some of these results are doubtful; see the notes after them.", "values": {"formation_energy_eV_per_atom": -2.178, "energy_above_hull_meV_per_atom": 34, "cohesive_energy_eV_per_atom": 3.34, "band_gap_eV": 5.38, "gap_is_direct": true, "least_direct_gap_eV": 5.38, "density_g_per_cm3": 2.75, "volume_Å3_per_atom": 28.7, "magnetic_order": "none", "dimensions_of_bonding": 3, "is_polar": false, "nearest_neighbours_Å": {"Na–Cl": 2.68, "Cs–Cl": 3.54}, "neighbours": {"Cs": "8 Cl (4 at 3.54 and 4 at 3.57 Å) [CsCl₈ cube]", "Na": "5 Cl (1 at 2.68, 2 at 2.71 and 2 at 2.77 Å) [NaCl₅ trigonal bipyramid]", "Cl1": "2 Na at 2.68 Å (180° apart) and 4 Cs at 3.54 Å", "Cl2": "4 Na (2 at 2.71 and 2 at 2.77 Å) and 2 Cs at 3.57 Å"}, "shortest_distances_of_other_pairs_Å": {"Na–Na": 3.92}, "lowest_mixture_of_other_formulas": [{"formula": "NaCl", "space_group": "Fm-3m", "share_of_atoms": 0.667, "formation_energy_eV_per_atom": -2.147, "structure_is_from": "the Materials Project"}, {"formula": "CsCl", "space_group": "Pm-3m", "share_of_atoms": 0.333, "formation_energy_eV_per_atom": -2.341, "structure_is_from": "the Materials Project"}], "energy_above_that_mixture_meV_per_atom": 34}, "structure": {"cell": {"a": 4.419, "b": 5.528, "c": 14.101}, "sites": [["Cs", "2a", 0, 0, 0], ["Na", "4i", 0, 0, 0.3101], ["Cl", "2c", 0.5, 0.5, 0], ["Cl", "4j", 0.5, 0, 0.1986]], "relaxed_in": "r²SCAN+rVV10", "before_relaxation": {"source": "a calculated one, made by putting other elements into a structure from the Materials Project or the Crystallography Open Database and relaxing it with the learned potential PET-OMat", "space_group": "Immm", "cell": {"a": 4.596, "b": 5.594, "c": 14.34}, "sites": [["Cs", "2a", 0, 0, 0], ["Na", "4i", 0, 0, 0.3095], ["Cl", "2c", 0.5, 0.5, 0], ["Cl", "4j", 0.5, 0, 0.2012]]}}, "notes_on_the_results": {"notes": ["Through its 5 Cl, Na shares edges with 4 Na, and corners with 5 Na (Na–Cl–Na 109 to 180°). That count leaves out Cs.", "Learned potentials relaxed some other structures of this formula and put them higher, and DFT didn't calculate them, so one may still be lower. The nearest is in space group Cmcm, and is estimated to lie about 20 meV per atom higher.", "The relaxed crystal is itself among the listed phases, one from Alexandria.", "No moments survive from a start with parallel spins.", "The band gap is direct, at Γ."], "on_the_method": {"known_error": "On compounds with a large volume per atom in our tests, it missed measured formation enthalpies by 0.06 eV per atom and volumes by 1.7% on average. Its competing phases and elements may have used any of our builds. Put on one zero, their energies agreed within 0.13 meV per atom in nine of ten, but about one magnetic run in fifty ended in another state."}}, "run_times": {"relaxation_and_ground_state": ["The learned potential PET-MAD, first guess at the structure, which DFT may not use (6 atoms): 7 s on 4 vCPUs (AMD EPYC).", "r²SCAN+rVV10 single point, 2 runs (6 atoms): 8 s (48 k-points, spin-polarised) and 12 s (240 k-points) on 4 vCPUs (Intel Xeon).", "r²SCAN+rVV10 relaxation (6 atoms, 48 k-points, 5 steps): 12 s on 4 vCPUs (Intel Xeon).", "r²SCAN+rVV10 single point with band energies, 2 runs (6 atoms, 48 k-points): 6 s (bands at 4 k-points) and 10 s (bands at 78 k-points) on 4 vCPUs (Intel Xeon).", "Together these used 3.7 vCPU-minutes."]}}